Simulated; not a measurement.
{"formula": "TlMnCl3", "space_group": "Pm-3m", "property": "relaxed structure and ground state", "method": {"name": "RPBE", "program": "dft", "in_general": "The crystal is relaxed with density functional theory in a plane-wave PAW code, using RPBE, a GGA functional, with spin. DFT starts from a learned potential's guess (PET-MAD or PET-OMat) where that lies near the starting structure, and from the starting structure too where the guess goes far. A few collinear magnetic orders are tried wherever a moment survives, and the relaxation keeps the starting symmetry unless such an order lowers it. All this is at 0 K, for perfectly ordered crystals, without zero-point energy, spin–orbit coupling, a Hubbard U or long-range dispersion forces.", "caveats": ["Spin–orbit coupling, which is left out, may narrow this gap. In our tests on 202 insulators with thallium, pooled over methods from PBE and r²SCAN to hybrids and G₀W₀, it took 0.15 eV off the gap in the median, and up to 1.0."]}, "values": {"volume_Å3_per_atom": 27.56, "density_g_per_cm3": 4.41, "formation_energy_eV_per_atom": -1.101, "band_gap_eV": 2.83, "least_direct_gap_eV": 2.88, "magnetic_order": "antiferromagnetic", "net_spin_moment_μB_per_formula_unit": 0.0, "largest_atomic_spin_moment_μB": 4.37}, "structure": {"cell": {"a": 5.165}, "sites": [["Tl", "1a", 0, 0, 0], ["Mn", "1b", 0.5, 0.5, 0.5], ["Cl", "3c", 0, 0.5, 0.5]], "relaxed_in": "RPBE", "starting_structure": "a calculated one from the Materials Project", "before_relaxation": {"space_group": "Pm-3m", "cell": {"a": 5.069}, "sites": [["Tl", "1a", 0, 0, 0], ["Mn", "1b", 0.5, 0.5, 0.5], ["Cl", "3c", 0, 0.5, 0.5]]}}, "notes_on_the_results": {"notes": ["Relaxed TlMnCl₃: space group Pm-3m, 5 atoms in the primitive cell, 27.56 Å³ per atom, 4.41 g/cm³", "Neighbours: Tl has 12 Cl at 3.65 Å [TlCl₁₂ cuboctahedron]. Mn has 6 Cl at 2.58 Å [MnCl₆ octahedron]. Cl has 2 Mn at 2.58 Å (180° apart) and 4 Tl at 3.65 Å.", "Formation energy: −1.101 eV per atom, from hcp Tl (space group P6_3/mmc), α-Mn (space group I-43m, taken as ferrimagnetic, unlike the real metal) and Cl₂ molecules.", "Magnetism: antiferromagnetic, with no net moment. Spins are opposed in all of the Mn–Mn pairs at 5.17 Å and in none at 7.30 Å. The spins form alternating (111) layers, 3.0 Å apart. The pairs that Cl bridges at over 140° are Mn–Cl–Mn at 5.17 Å (180°), all opposed. The moments within atomic spheres, whose radii are about 0.4 of each atom's shortest bond and so grow with it, are Mn ±4.37 μB.", "This is the lowest state found from four collinear starts. On the structure relaxed from parallel spins, rougher runs with fewer k-points give the states these energies in meV per Mn, by the share of Mn–Mn pairs that are opposed: this order (all at 5.19 Å), −68; 2/3 at 5.19 Å, −50; 1/3 at 5.19 Å, −27; parallel, 0. With each relaxed and with the full k-points, this state lies 70 meV per Mn below parallel spins.", "Band gap (RPBE): 2.83 eV, indirect. The least direct gap is 2.88 eV. That is in the zone of the magnetic cell, which is twice as large as the crystal's primitive cell and folds its bands. Spin–orbit coupling, which is left out, may narrow this gap. In our tests on 202 insulators with thallium, pooled over methods from PBE and r²SCAN to hybrids and G₀W₀, it took 0.15 eV off the gap in the median, and up to 1.0."]}, "run_times": {"this_calculation": ["The learned potential PET-OMat, first guess at the structure, which DFT may not use (5 atoms): 7 s on 4 vCPUs (AMD EPYC).", "RPBE single point, 6 runs (spin-polarised): from 3 s (10 atoms, 3×3×3 k-mesh, light settings) to 4 s (10 atoms, 32 k-points, light settings) on 4 vCPUs (AMD EPYC), summing to 20 s.", "RPBE relaxation, 4 runs (spin-polarised): from 4 s (5 atoms, 7×7×7 k-mesh, 2 steps) to 7 s (10 atoms, 5×5×5 k-mesh, 2 steps) on 4 vCPUs (AMD EPYC), summing to 24 s.", "RPBE single point with band energies, 2 runs (10 atoms, 5×5×5 k-mesh, spin-polarised): 5 s (bands at 6 k-points) and 8 s (bands at 21 k-points) on 4 vCPUs (AMD EPYC).", "Together these used 4.3 vCPU-minutes."]}}